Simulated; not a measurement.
{"formula": "SrPtZn2Sn", "space_group": "Imm2", "property": "plasma frequency and Fermi velocity", "method": {"name": "r²SCAN", "program": "The DFT code and BoltzTraP2 26.3.1", "known_error": "In our tests on 28 metals, its plasma frequencies missed the measured ones by 13% in the median and were mostly too high, most of all in the magnets Fe and FeSn, at 1.7 and 2.6 times the measured."}, "notes": ["BoltzTraP2 interpolated the bands from 322 irreducible k-points. The sums over the Fermi surface are at 300 K, without spin–orbit coupling. The plasma frequency is Drude's, unscreened. All electrons are taken to have one mean free path λ, which isn't calculated. Correlations that make electrons heavier are left out."], "structure": {"cell": {"a": 4.411, "b": 4.473, "c": 11.07}, "sites": [["Sr", "2a", 0, 0, 0], ["Pt", "2a", 0, 0, 0.3828], ["Zn", "2a", 0, 0, 0.6083], ["Zn", "2b", 0, 0.5, 0.7605], ["Sn", "2b", 0, 0.5, 0.2507]], "relaxed_in": "r²SCAN", "starting_structure": "a calculated one from the Alexandria database"}, "values": {"plasma_frequency_eV": 5.02, "rms_fermi_velocity_1e5_m_per_s": 6.63, "resistivity_times_mean_free_path_1e-16_ohm_m2": 14.2, "lowest_plasma_frequency_eV": 4.25, "highest_plasma_frequency_eV": 5.41, "resistivity_times_mean_free_path_along_best_axis_1e-16_ohm_m2": 12.0, "resistivity_times_mean_free_path_along_worst_axis_1e-16_ohm_m2": 21.8}, "ground_state": {"method": "r²SCAN", "program": "dft", "energy_above_hull_meV_per_atom": 79, "magnetic_order": "none"}, "notes_on_the_results": {"notes": ["The plasma frequency is 5.41 eV along b, 5.32 along a and 4.25 along c, with a root mean square of 5.02. On their own k-mesh, these sums have 0.48 states per eV and atom at the Fermi level.", "The resistivity times λ is 12.0 × 10⁻¹⁶ Ω m² along a, 12.2 along b and 21.8 along c, with a harmonic mean of 14.2."]}, "run_times": {"this_property": ["r²SCAN single point with band energies, 3 runs (5 atoms, 400 k-points): from 24 s (bands at 152 k-points) to 34 s (bands at 322 k-points) on 4 vCPUs (AMD EPYC), summing to 90 s.", "BoltzTraP2, band interpolation and Boltzmann transport, 2 runs (5 atoms, 4 bands): 16 s (152 irreducible k-points) and 17 s (322 irreducible k-points) on 4 vCPUs (Intel Xeon).", "Together these used 8.2 vCPU-minutes."]}}